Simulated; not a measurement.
{"formula": "Li3CrH2O2", "space_group": "Cmmm", "property": "band gap", "method": {"name": "HSE06, without phonons or spin–orbit coupling", "program": "dft", "known_error": "In our tests on 44 magnetic insulators of 3d metals, HSE06 missed the measured gap, mostly an edge of absorption, by 0.7 eV on average, and was usually too wide."}, "notes": ["Whether the gap is direct is judged in the zone of the magnetic cell, which is twice as large as the crystal's primitive cell and folds its bands.", "Excitations within a partly filled d shell can absorb light far below this gap.", "The remaining notes are on the crystal's structure and ground state.", "r²SCAN can choose the wrong magnetic order, or give one to a crystal that really has none."], "structure": {"cell": {"a": 5.75, "b": 7.812, "c": 2.848}, "sites": [["Li", "2a", 0, 0, 0], ["Li", "4f", 0.25, 0.25, 0.5], ["Cr", "2b", 0.5, 0, 0], ["O", "4h", 0.2603, 0, 0.5], ["H", "4i", 0, 0.2717, 0]], "relaxed_in": "r²SCAN", "starting_structure": "a calculated one, made by putting other elements into a structure from the Materials Project or the Crystallography Open Database and relaxing it with the learned potential PET-OMat"}, "values": {"band_gap_eV": 4.23, "gap_type": "indirect", "least_direct_gap_eV": 4.41}, "ground_state": {"method": "r²SCAN", "program": "dft", "energy_above_hull_meV_per_atom": 0, "band_gap_eV": 2.36, "magnetic_order": "antiferromagnetic"}, "run_times": {"this_property": ["HSE06 single point with band energies (16 atoms, 4×4×4 k-mesh, bands at 1 k-point, spin-polarised): 14 s on 16 vCPUs (AMD EPYC)."]}}